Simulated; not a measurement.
{"formula": "NbCo4Zn", "space_group": "F-43m", "property": "plasma frequency and Fermi velocity", "method": {"name": "r²SCAN", "program": "The DFT code and BoltzTraP2 26.3.1", "known_error": "In our tests on 28 metals, its plasma frequencies missed the measured ones by 13% in the median and were mostly too high, most of all in the magnets Fe and FeSn, at 1.7 and 2.6 times the measured."}, "notes": ["BoltzTraP2 interpolated the bands from 256 irreducible k-points. The sums over the Fermi surface are at 300 K, without spin–orbit coupling. The plasma frequency is Drude's, unscreened. All electrons are taken to have one mean free path λ, which isn't calculated. Correlations that make electrons heavier are left out.", "These are the figures of the magnetic order that is given, and can change much with that order.", "The remaining notes are on the crystal's structure and ground state.", "r²SCAN puts the magnetic metals Cr, Fe and Co too low in energy beside many of their compounds, so one that has been made can seem unstable, most of all where that element is among its competing phases.", "r²SCAN can give a metal moments that are too large, or that the real one lacks, and can choose the wrong order."], "values": {"plasma_frequency_eV": 3.63, "rms_fermi_velocity_1e5_m_per_s": 2.33, "resistivity_times_mean_free_path_1e-16_ohm_m2": 9.48, "spin_polarisation_of_current_percent": 9}, "structure": {"cell": {"a": 6.67}, "sites": [["Nb", "4a", 0, 0, 0], ["Co", "16e", 0.6252, 0.6252, 0.6252], ["Zn", "4c", 0.25, 0.25, 0.25]], "relaxed_in": "r²SCAN", "starting_structure": "a calculated one from the Alexandria database"}, "ground_state": {"method": "r²SCAN", "program": "dft", "energy_above_hull_meV_per_atom": 94, "magnetic_order": "ferrimagnetic"}, "notes_on_the_results": {"notes": ["The mean plasma frequency is 2.68 eV for the majority spin and 2.44 eV for the minority spin, which add in squares. In these sums the two spins have 0.31 and 0.83 states per eV and atom, with root-mean-square velocities of 3.30 and 1.84 × 10⁵ m/s. With one relaxation time, the current's spin polarisation is 9%, in favour of the majority spin."]}, "run_times": {"this_property": ["r²SCAN single point with band energies, 2 runs (6 atoms, 12×12×12 k-mesh, spin-polarised): 27 s (bands at 45 k-points) and 35 s (bands at 104 k-points) on 4 vCPUs (AMD EPYC).", "r²SCAN single point with band energies, 3 runs (6 atoms, 12×12×12 k-mesh, spin-polarised): from 15 s (bands at 256 k-points) to 21 s (bands at 320 k-points) on 16 vCPUs (AMD EPYC), summing to 56 s.", "BoltzTraP2, band interpolation and Boltzmann transport, 3 runs (6 atoms, 11 bands): from 6 s (45 irreducible k-points) to 7 s (104 irreducible k-points) on 4 vCPUs (AMD EPYC), summing to 19 s.", "Together these used 20 vCPU-minutes."]}}